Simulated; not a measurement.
{"formula": "Na4Np3PuS8", "space_group": "R-3m", "property": "effective masses", "method": {"name": "r²SCAN without spin–orbit coupling or phonons, as the bare bands' conductivity masses, averaged over each edge's carriers at 300 K", "program": "The DFT code and BoltzTraP2 26.3.1", "known_error": "We have no test on magnets or on bands as narrow as its electrons', whose masses depend strongly on the functional, and whose real carriers often hop as small polarons."}, "notes": ["A carrier's mass is the harmonic mean over directions.", "The distance to the next band is the least at one k-point, among the states within 0.1 eV of the edge.", "The masses are averaged over magnetic domains.", "A density-of-states mass is that of one band with both spins which would hold as many carriers.", "The moments are held in their order, which a real crystal may have lost at 300 K. Another order, even of nearly the same energy, can halve or double a heavy mass.", "Values are capped at 50 mₑ. A heavier mass is only rough, and the interpolation's noise can make it far too light.", "The calculated cell is nearly 4 copies of a smaller one. That folds the bands, so the next band can be the same one, brought from another wavevector.", "In reality an actinide's 5f bands are much changed by spin–orbit coupling and by correlation, which are left out, so the figures for any edge that is made of them are only a rough guide.", "The remaining notes are on the crystal's structure and ground state.", "A partly filled 5f shell has several states in r²SCAN, and a calculation can end in one that is up to 0.1 eV per atom above the lowest, with another gap and another ranking of the magnetic orders.", "The ground state's moments on neptunium and plutonium are the spins alone, without the orbital moments that spin–orbit coupling brings. The real moments on neptunium and plutonium, and their order, may be quite different, or they may vanish.", "r²SCAN puts the filled 5f levels of neptunium and plutonium too high and the empty ones too low, so the real gap may be much wider than r²SCAN's.", "The ground state's two gaps alone don't show whether spin–orbit coupling has inverted the bands.", "With spin–orbit coupling a gap in r²SCAN is usually too narrow, unless the bands are inverted, so it needn't be nearer the real one than the gap without.", "r²SCAN can choose the wrong magnetic order, or give one to a crystal that really has none."], "caution": "Some of these results are doubtful; see the notes after them.", "structure": {"cell": {"a": 8.199, "c": 19.799}, "sites": [["Na", "3a", 0, 0, 0], ["Na", "9e", 0.5, 0, 0], ["Np", "9d", 0.5, 0, 0.5], ["Pu", "3b", 0, 0, 0.5], ["S", "6c", 0, 0, 0.2444], ["S", "18h", 0.1667, 0.8333, 0.0895]], "relaxed_in": "r²SCAN", "starting_structure": "a calculated one from the Alexandria database"}, "values": {"electron_mass_mₑ": 5.5, "electron_masses_by_direction_mₑ": {"in the ab plane": 3.8, "along c": "over 50"}, "electron_density_of_states_mass_mₑ": 7.6, "effective_density_of_conduction_states_at_300_K_per_cm3": 5.2e+20, "distance_to_the_next_conduction_band_of_its_spin_eV": 0.01, "distance_to_the_conduction_bottom_of_the_other_spin_eV": 0.8, "hole_mass_mₑ": 1.5, "hole_masses_by_direction_mₑ": {"in the ab plane": 1.0, "along c": "over 50"}, "hole_density_of_states_mass_mₑ": 2.0, "effective_density_of_valence_states_at_300_K_per_cm3": 7.1e+19, "distance_to_the_next_valence_band_of_its_spin_eV": 0.0, "distance_to_the_valence_top_of_the_other_spin_eV": 2.26}, "ground_state": {"method": "r²SCAN", "program": "dft", "energy_above_hull_meV_per_atom": 0, "magnetic_order": "ferromagnetic", "kind_of_order_is_decided_in_this_method": false}, "notes_on_the_results": {"notes": ["Electrons: 3.76 mₑ in the ab plane and 63 along c, with a harmonic mean of 5.47. Their density-of-states mass, that of one band with both spins which would hold as many carriers as all their valleys do, is 7.56 mₑ. At the edge's own wavevector, the next band of its spin lies 0.18 eV higher. Among the states within 0.1 eV of the edge, that vertical distance falls to about 0.01 eV. The other spin's edge lies about 0.80 eV higher.", "Holes: 1.01 mₑ in the ab plane and 120 along c, with a harmonic mean of 1.52. Their density-of-states mass, that of one band with both spins which would hold as many carriers as all their valleys do, is 2.01 mₑ. At the edge's own wavevector, the next band of its spin lies 0.11 eV lower. Among the states within 0.1 eV of the edge, that vertical distance falls to zero. The other spin's edge lies about 2.26 eV lower.", "The gap of these bands, 0.46 eV, is well under HSE06's, 1.33, so their edges may be other states than the real ones, or have other shapes."]}, "run_times": {"this_property": ["r²SCAN single point with band energies, 6 runs (16 atoms, 120 k-points, spin-polarised): from 4.2 min (bands at 39 k-points) to 10 min (bands at 320 k-points) on 16 vCPUs, summing to 41 min.", "BoltzTraP2, band interpolation and Boltzmann transport (16 atoms, 12 bands, 547 irreducible k-points): 9 s on 4 vCPUs (AMD EPYC).", "Together these used 11 vCPU-hours."]}}